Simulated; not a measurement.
{"formula": "Au4GaSnSb2", "space_group": "I4/mmm", "property": "plasma frequency and Fermi velocity", "method": {"name": "r²SCAN", "program": "The DFT code and BoltzTraP2 26.3.1", "known_error": "In our tests on 28 metals, its plasma frequencies missed the measured ones by 13% in the median and were mostly too high, most of all in the magnets Fe and FeSn, at 1.7 and 2.6 times the measured."}, "notes": ["BoltzTraP2 interpolated the bands from 10719 irreducible k-points. The sums over the Fermi surface are at 300 K, without spin–orbit coupling. The plasma frequency is Drude's, unscreened. All electrons are taken to have one mean free path λ, which isn't calculated. Correlations that make electrons heavier are left out."], "values": {"plasma_frequency_eV": 8.16, "rms_fermi_velocity_1e5_m_per_s": 11.8, "resistivity_times_mean_free_path_1e-16_ohm_m2": 9.57, "lowest_plasma_frequency_eV": 7.74, "highest_plasma_frequency_eV": 8.36, "resistivity_times_mean_free_path_along_best_axis_1e-16_ohm_m2": 9.1, "resistivity_times_mean_free_path_along_worst_axis_1e-16_ohm_m2": 10.7}, "structure": {"cell": {"a": 5.618, "c": 11.299}, "sites": [["Au", "4c", 0, 0.5, 0], ["Au", "4e", 0, 0, 0.2373], ["Ga", "2a", 0, 0, 0], ["Sn", "2b", 0, 0, 0.5], ["Sb", "4d", 0, 0.5, 0.25]], "relaxed_in": "r²SCAN", "starting_structure": "a calculated one from the Alexandria database"}, "ground_state": {"method": "r²SCAN", "program": "dft", "energy_above_hull_meV_per_atom": 59, "magnetic_order": "none"}, "notes_on_the_results": {"notes": ["The plasma frequency is 8.36 eV in the ab plane and 7.74 along c, with a root mean square of 8.16. On their own k-mesh, these sums have 0.41 states per eV and atom at the Fermi level.", "The resistivity times λ is 9.10 × 10⁻¹⁶ Ω m² in the ab plane and 10.7 along c, with a harmonic mean of 9.57.", "The remaining notes are on the crystal's structure and ground state.", "The crystal's relaxation began in space group Fmmm with 8 atoms in the primitive cell, and ended within 0.03 Å of the higher symmetry of space group I4/mmm."]}, "run_times": {"this_property": ["r²SCAN single point with band energies (8 atoms, 245 k-points, bands at 79 k-points): 20 s on 4 vCPUs (AMD EPYC).", "r²SCAN single point with band energies, 19 runs (8 atoms, 245 k-points): from 8 s (bands at 195 k-points) to 44 s (bands at 1,337 k-points) on 16 vCPUs (AMD EPYC), summing to 8.0 min.", "BoltzTraP2, band interpolation and Boltzmann transport, 4 runs (8 atoms, 6 bands): from 10 s (503 irreducible k-points) to 22 s (1,337 irreducible k-points) on 4 vCPUs (AMD EPYC), summing to 56 s.", "BoltzTraP2, band interpolation and Boltzmann transport, 2 runs (8 atoms, 6 bands): 48 s (3,907 irreducible k-points) and 5.3 min (10,719 irreducible k-points) on 32 vCPUs (Intel Xeon).", "Together these used 5.5 vCPU-hours."]}}